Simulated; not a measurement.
{"step": "H2* → 2 H*", "covered_by": "O*, 12 in the cell, or 10.8 a nm²", "face": "Mo(321)", "about": "Part of a network of reactions for the thermal atomic layer deposition of Mo on itself. The slab was cut from the crystal at rev-vdW-DF2's lattice (a = 3.149 Å), and is 8.2 Å thick, with its lowest 45% of atoms held. It has narrow (110) terraces, between close-packed steps. In rev-vdW-DF2's tests of this slab with Cl, CO and an adatom, a finer k-mesh than the energies' moved an energy of adsorption by up to 0.02 eV (0.9%), a wider cell (where the site was the same) by 0.010 eV (0.5%), and more held layers by 0.007 eV (0.4%), where the percentages are of those energies' mean size.", "method": "Plane-wave PAW DFT in our DFT code. rev-vdW-DF2 made the structures and vibrations, from starts that learned potentials proposed, and r²SCAN+rVV10, optB88-vdW and RPBE are single points on those structures. optB88-vdW is close kin to rev-vdW-DF2, so their agreement shows little. RPBE has no dispersion, so it binds large fragments too weakly, to the slab and to each other. A star marks what is adsorbed. Energies are electronic, with no zero-point energy unless they say so. PET-MAD ran with D3 dispersion. The slab is Mo66, with its lowest 30 atoms held, in a cell of 1.11 nm² by 25 Å, with a dipole correction. Its k-mesh is 2×2 shifted for structures and 3×3 for energies, which are extrapolated from a Gaussian smearing of 0.2 eV. Each energy had a search for lower electronic states. rev-vdW-DF2's also tested for a magnet, and the other methods have spin only where it found one. In a bond or a structure the slab's atoms are marked (s) and the layer's (l), and z is from the slab's highest atom under the layer alone. Atoms count as bonded within 1.22 times the sum of their covalent radii plus 0.1 Å, and hollows of different stacking aren't told apart. Wavenumbers are with the slab held still, so by the reduced mass the stretch of a bond to one of its atoms is too low, by up to about half where that atom is much the lighter. The layer is held still too, so the stretch of a heavy atom's bond to one of its light atoms can be several times too low. The layer's copies are spectators, and whatever the equation names is added to them. Every structure has that same count, which stay whole on the slab but are arranged anew, and its energy is taken against the layer alone, as its own search arranged it, which needn't be the lowest way. What is added can squeeze the spectators into the rest of a small cell, which can cost more than on a wide face at this coverage. Only a metal atom that is added, bare or in a complex, may bond to spectators, and not if one of its ligands is their like. Any other bond to one counts as another species, and so as another step. Whether such a layer would form, or last at a process's temperature, isn't tested here. Each reactant and product is at its lowest found, in a cell of its own with the whole layer. But H2* was sought by landing the free molecule, so a lower form may lie behind a barrier. A path may pass through such a form, and the values still count from the given one.", "the_layer_alone_in_rev-vdW-DF2": {"copies_by_their_bonds": {"O to 3 Mo": 12}}, "search": "The learned potential PET-MAD began 18 scans and 40 guesses with the bonds half made, tried tops in 64 further arrangements of the spectators, and refined the lowest. DFT tried 2 of its lowest paths, and a lower one may exist. Moves between sites, of the spectators too, are taken to be faster than the step.", "known_errors": ["Against 15 barriers of small molecules on Ru, Rh, Ir and NiAl, derived from measurements (three are those of functionals that match molecular beams, one of them RPBE), the mean absolute error was 0.41 eV (46% of the mean size) in rev-vdW-DF2, 0.50 (55%) in r²SCAN+rVV10, 0.35 (39%) in optB88-vdW and 0.16 (18%) in RPBE. On average rev-vdW-DF2 put the 7 from the gas 0.56 eV (77%) too low, the 5 splittings on the surface 0.29 eV (31%) too low and the 3 recombinations 0.28 eV (22%) too high. In rev-vdW-DF2, 29 differences between them of over 0.2 eV (0.87 on average) were 58% off, and 86% had the right sign. So rev-vdW-DF2 missed our pass mark (0.2 eV and 25%, with differences under 50% off and 85% right in sign). RPBE met it. Trends between faces are barely tested. No measured case had a halogen, a precursor or a large ligand, or was on Mo or a silicide.", "That check is of clean faces. Among spectators only two values were checked, water's binding among O on Ru and CO's barrier to burning among O on Rh (with 0.44 of a layer, against the measured 0.5), and the mean absolute error was 0.18 eV (20% of the mean size) in rev-vdW-DF2, 0.33 (37%) in r²SCAN+rVV10, 0.18 (21%) in optB88-vdW and 0.27 (30%) in RPBE. These are too few for a pass.", "A lower arrangement may exist. A fragment that is no step's reactant has seldom had such a start.", "Of 161 random states and tops on covered faces, a search twice as long from another seed found one lower by over 0.1 eV for 29 (18%), by 1.12 eV at most, and only a higher one for 25. It found one for 1 of the 2 that had none.", "In 14 random cases with no spin in the narrower cells, VASP's r²SCAN+rVV10 gave the saddles' heights over their two ends within 0.008 eV of this program's on average (1.0% of their mean size), and 0.04 eV at worst."], "outcome": "The top is a saddle that was converged on DFT's forces, with a negative curvature along its mode. DFT relaxations from its two sides gave the structures before and after it. Those could stop at 0.05 eV/Å, so either may be a shelf and no true minimum.", "top_above_the_reactants_eV": {"covered": {"rev-vdW-DF2": 0.2, "r²SCAN+rVV10": 0.17, "optB88-vdW": 0.27, "RPBE": 0.21, "range": "0.10 eV, 47% of their mean size (0.10 eV without RPBE)"}}, "top_above_the_free_molecule_eV": {"covered": {"rev-vdW-DF2": -0.33, "r²SCAN+rVV10": -0.4, "optB88-vdW": -0.27, "RPBE": 0.06, "range": "0.46 eV, 174% of their mean size (0.13 eV without RPBE)", "signs": "differ, but only by RPBE's"}, "clean": {"rev-vdW-DF2": -0.4, "r²SCAN+rVV10": -0.56, "optB88-vdW": -0.35, "RPBE": -0.24}}, "top_above_the_products_eV": {"covered": {"rev-vdW-DF2": 1.24, "r²SCAN+rVV10": 1.28, "optB88-vdW": 1.3, "RPBE": 1.2, "range": "0.10 eV, 8% of their mean size (0.06 eV without RPBE)"}, "clean": {"rev-vdW-DF2": 1.13, "r²SCAN+rVV10": 1.23, "optB88-vdW": 1.15, "RPBE": 1.13}}, "reaction_energy_eV": {"covered": {"rev-vdW-DF2": -1.04, "r²SCAN+rVV10": -1.11, "optB88-vdW": -1.03, "RPBE": -0.99, "range": "0.12 eV, 12% of their mean size (0.08 eV without RPBE)", "signs": "agree"}}, "rise_of_the_top_from_the_clean_face_eV": {"rev-vdW-DF2": 0.08, "r²SCAN+rVV10": 0.16, "optB88-vdW": 0.08, "RPBE": 0.31, "range": "0.23 eV, 146% of their mean size (0.08 eV without RPBE)", "signs": "agree"}, "entrance": "PET-MAD pressed the molecule through the layer onto the slab and lifted it off in several ways, and DFT relaxed only the highest point of the lowest one or two, with the height of its centre held and springs that keep its bonds from stretching far, which can raise it. A point whose layer then moved by over 0.8 Å is passed over, so the easiest way in may be lower. It lay 3.6 Å from the slab, and at -0.33 eV against the free molecule in rev-vdW-DF2. So no clear barrier over the gas was seen, but the potential may hide one further in.", "rates": {"about": "By transition-state theory, at kT/h over the highest in free energy of the top and the two sides, with no tunnelling, diffusion or count of equivalent paths. Where two fragments meet, a constant is per site, and is to be multiplied by both coverages. The adsorbate's atoms vibrate harmonically on a rigid slab, with imaginary modes and those under 50 cm⁻¹ raised to that, which understates the entropy of what is loosely bound. They leave out the layer's own vibrations and the entropy of its arrangements.", "°C": [200, 300, 400], "forward": {"rev-vdW-DF2_zero_point_change_to_the_top_eV": -0.08, "rev-vdW-DF2_prefactor_over_the_top_at_300_°C_per_s": "5.3e+12", "log10_rate_constant_per_s": {"rev-vdW-DF2": [11.4, 11.6, 11.8], "r²SCAN+rVV10": [11.7, 11.9, 12.1], "optB88-vdW": [10.7, 11.1, 11.3], "RPBE": [11.3, 11.5, 11.7], "range": [1.0, 0.8, 0.8], "range_without_RPBE": [1.0, 0.8, 0.8]}}, "backward": {"rev-vdW-DF2_zero_point_change_to_the_top_eV": -0.05, "rev-vdW-DF2_prefactor_over_the_top_at_300_°C_per_s": "1.2e+13", "log10_rate_constant_per_s": {"rev-vdW-DF2": [0.3, 2.6, 4.2], "r²SCAN+rVV10": [-0.1, 2.3, 3.9], "optB88-vdW": [-0.3, 2.1, 3.8], "RPBE": [0.8, 3.0, 4.5], "range": [1.1, 0.9, 0.7], "range_without_RPBE": [0.6, 0.5, 0.4]}}, "from_the_gas": {"about": "Of an ideal gas that is trapped at every collision, and then either leaves or takes this step, on 15 sites a nm². It assumes a free way to where the path begins, which may be a ready hole in the layer, so the real chance may be orders of magnitude lower.", "collisions_per_site_and_s_at_10_Pa": [57000.0, 52000.0, 48000.0], "log10_chance_per_collision_if_the_way_in_is_free": {"rev-vdW-DF2": [0.0, -0.1, -0.2], "r²SCAN+rVV10": [0.0, 0.0, -0.1], "optB88-vdW": [-0.1, -0.2, -0.3], "RPBE": [-2.9, -2.8, -2.6], "range": [2.9, 2.8, 2.5], "range_without_RPBE": [0.1, 0.2, 0.2]}}}, "in_rev-vdW-DF2": {"apart": {"H2*": "H to 1 Mo (×2)", "H*": "H to 3 Mo"}, "along_the_path": {"before": {"eV_against_the_top_on_the_structures_mesh": -0.19, "parting_H1–H2_Å": 0.81, "bonded": "H to 1 Mo (×2)"}, "top": {"eV_against_the_top_on_the_structures_mesh": 0.0, "parting_H1–H2_Å": 1.19, "bonded": "H to 2 Mo; H to 1 Mo"}, "after": {"eV_against_the_top_on_the_structures_mesh": -0.68, "parting_H1–H2_Å": 2.71, "bonded": "H to 3 Mo; H to 2 Mo"}}, "at_the_top": {"bonds_to_the_slab_Å": {"H1–Mo(s)": [1.79, 2.13], "H2–Mo(s)": [1.74]}, "bader_charge_e": -0.26, "bader_charges_e": {"H1": -0.15, "H2": -0.11}, "work_function_eV": {"the_layer_alone": 5.36, "with_it": 5.15}, "wavenumbers_cm-1": "912i 528 655 740 1638 1819", "to_the_nearest_spectators_Å": ["H2–O(l) 2.20", "H1–O(l) 2.23", "H2–O(l) 2.38"], "structure_Å": "H1 0.00 0.00 0.26; H2 0.66 -0.97 0.48; Mo(s) -0.56 1.67 -0.93; Mo(s) 1.36 -0.18 -0.90; O(l) 0.10 -3.09 0.32; O(l) -1.88 -1.20 0.30; O(l) 2.36 0.67 0.76"}}, "run_times": ["a search for a fragment's layers with the learned potential PET-MAD (92 atoms): 1,956 s on 16 vCPUs (AMD EPYC).", "anneals by molecular dynamics, and relaxations with a learned potential, and not DFT (78 atoms): 146 s on one shared H100.", "relaxations with a learned potential, and not DFT (78 atoms): 1 s on one shared H100.", "rev-vdW-DF2 relaxation of a slab in our DFT code, 4 runs (78 atoms): 87 to 190 s each on 16 vCPUs (AMD EPYC).", "rev-vdW-DF2 single point on a slab in our DFT code, with a search for lower electronic states, 3 runs (78 to 80 atoms): 26 to 427 s each on 16 vCPUs (AMD EPYC).", "a search for a fragment's poses with the learned potential PET-MAD (68 atoms): 191 s on 16 vCPUs (AMD EPYC).", "a search for a step's saddles with the learned potential PET-MAD, 2 runs (68 to 80 atoms): 224 to 645 s each on 16 vCPUs (AMD EPYC).", "a search for a fragment's poses among spectators with the learned potential PET-MAD (80 atoms): 324 s on 16 vCPUs (AMD EPYC).", "rev-vdW-DF2 search for a saddle and its ends in our DFT code, with the learned potential PET-MAD choosing the steps (80 atoms): 727 s on 16 vCPUs (Intel Xeon).", "r²SCAN+rVV10 single point on a slab in our DFT code, with a search for lower electronic states, 2 runs (78 to 80 atoms): 167 to 300 s each on 16 vCPUs (AMD EPYC).", "optB88-vdW single point on a slab in our DFT code, with a search for lower electronic states, 2 runs (78 to 80 atoms): 74 to 106 s each on 16 vCPUs (AMD EPYC, Intel Xeon).", "RPBE single point on a slab in our DFT code, with a search for lower electronic states, 2 runs (78 to 80 atoms): 58 to 131 s each on 16 vCPUs (AMD EPYC, Intel Xeon).", "rev-vdW-DF2 force constants of an adsorbate by finite differences in our DFT code (80 atoms): 170 s on 16 vCPUs (AMD EPYC)."]}